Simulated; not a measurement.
{"formula": "KH4F5", "space_group": "I4_1/a", "property": "relaxed structure and formation energy", "method": {"name": "r²SCAN", "program": "dft", "known_error": "On oxides and halides in our tests, it missed measured formation enthalpies by 0.07 eV per atom and volumes by 1% on average. Its competing phases and elements may have used one too. Put on one zero, their energies agreed within 0.13 meV per atom in nine of ten, but about one magnetic run in fifty ended in another state."}, "notes": ["The hull is built from a list of measured and predicted phases of these elements, in the same method. Most of those were relaxed by a learned potential and then loosely by DFT, which in a few left the potential's cell as it was.", "The formation energy leaves out zero-point energy, which matters with so much hydrogen.", "A label such as F1 counts that element's sites, in the structure's order.", "The formation energy is relative to bcc K, H₂ molecules and F₂ molecules.", "Our list of phases has no other structure of this formula, so none was compared.", "The gap of a halide in r²SCAN is typically 25 to 35% too narrow, by our tests."], "caution": "Some of these results are doubtful; see the notes after them.", "structure": {"origin_choice": 2, "cell": {"a": 6.215, "c": 12.791}, "sites": [["K", "4a", 0, 0.25, 0.125], ["H", "16f", 0.1218, 0.0961, 0.6885], ["F", "4b", 0, 0.25, 0.625], ["F", "16f", 0.2045, 0.4927, 0.2714]], "relaxed_in": "r²SCAN", "before_relaxation": {"source": "a measured one from the Crystallography Open Database", "space_group": "I4_1/a", "origin_choice": 2, "cell": {"a": 6.384, "c": 13.227}, "sites": [["K", "4a", 0, 0.25, 0.125], ["H", "16f", 0.13, 0.05, 0.691], ["F", "4b", 0, 0.25, 0.625], ["F", "16f", 0.1837, 0.4751, 0.2805]]}}, "values": {"formation_energy_eV_per_atom": -2.003, "energy_above_hull_meV_per_atom": 0, "cohesive_energy_eV_per_atom": 3.46, "band_gap_eV": 8.49, "gap_is_direct": false, "least_direct_gap_eV": 8.5, "density_g_per_cm3": 1.86, "volume_Å3_per_atom": 12.35, "magnetic_order": "none", "dimensions_of_bonding": 3, "is_polar": false, "nearest_neighbours_Å": {"H–F": 0.97, "K–F": 2.72}, "neighbours": {"K": "8 F at 2.72 Å", "H": "1 F at 0.97 Å, facing 1 F at 1.47 Å (F–H···F 178°)", "F1": "4 H at 1.47 Å", "F2": "1 H at 0.97 Å and 2 K at 2.72 Å (K–F–K 110°)"}, "lowest_mixture_of_other_formulas": [{"formula": "KH3F4", "space_group": "R-3c", "share_of_atoms": 0.8, "formation_energy_eV_per_atom": -2.083, "structure_is_from": "the Materials Project"}, {"formula": "HF", "space_group": "Cmc2_1", "share_of_atoms": 0.2, "formation_energy_eV_per_atom": -1.647, "structure_is_from": "our own calculations"}], "energy_above_that_mixture_meV_per_atom": -7}, "measured": ["Measured at an unlisted temperature: a = 6.384 Å and c = 13.227 Å (Coyle et al., Journal of Solid State Chemistry 1, 386, 1970; COD 1532621). The relaxed volume is 8.3% smaller. In the measured cell, the relaxed fractional coordinates put every atom but H within 0.22 Å of its measured place, and every H within 0.31 Å. A measured place of H is often rough, above all where it was found with X-rays, which hardly see H and put it too near the atom that it is bonded to.", "The measured melting point is 345 K, from the HF–KF melting diagram (quoted by Nikolaev et al., Journal of Thermal Analysis, 1974).", "Measured: density 1.7 g/cm³ (scheelite type, single crystal, X-ray density, single-crystal X-ray diffraction)."], "notes_on_the_results": {"notes": ["DFT reaches this structure both by itself and after a learned potential has taken the relaxation's first steps. No distortion of lower symmetry was looked for, except any that an order of spins or orbitals brings, so the crystal may be unstable against one.", "Its volume ends 8% smaller than in the measured structure from which it began, which is beyond the usual error.", "No moments survive from a start with parallel spins.", "The band gap is indirect, from the zone-boundary point k = (0, 0, 1) to Γ. The least direct gap lies at Γ. Here k is in the reciprocal axes of the conventional cell."]}, "run_times": {"relaxation_and_ground_state": ["r²SCAN single point, 2 runs (20 atoms, spin-polarised): 9 s (36 k-points) and 10 s (32 k-points) on 4 vCPUs (AMD EPYC).", "r²SCAN relaxation, 3 runs (20 atoms): from 9 s (3×3×3 k-mesh, 6 steps) to 14 s (32 k-points, 7 steps) on 4 vCPUs (Intel Xeon), summing to 36 s.", "r²SCAN relaxation (20 atoms, 144 k-points, 2 steps): 7 s on 16 vCPUs (AMD EPYC).", "r²SCAN single point with band energies (20 atoms, 36 k-points, bands at 49 k-points): 6 s on 16 vCPUs (AMD EPYC).", "r²SCAN single point with band energies (20 atoms, 36 k-points, bands at 6 k-points): 6 s on 4 vCPUs (Intel Xeon).", "Together these used 7.5 vCPU-minutes."]}}